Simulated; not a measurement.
{"formula": "Ti2AsSe2", "space_group": "R-3m", "property": "Bader charges", "method": {"name": "r²SCAN+rVV10, with Bader's analysis of the density", "program": "our DFT code", "known_error": "In our tests on over 100 crystals, our DFT code's and VASP's mean charges of an element differed by 0.01 e in the median, and by about 0.3 e at most, in perchlorates, where our DFT code's match a calculation with all the electrons."}, "notes": ["A Bader charge is not an oxidation state: in a salt it's usually smaller, and in an alloy it also counts how the atoms share the space.", "Our own script averages the atoms' charges, and gives any maximum of the density on a bond between two like atoms of a non-metal or metalloid to those atoms.", "Electrons between the atoms, as in an electride, count as an atom's unless the density has a maximum there."], "structure": {"cell": {"a": 3.579, "c": 27.158}, "sites": [["Ti", "6c", 0, 0, 0.3893], ["As", "3a", 0, 0, 0], ["Se", "6c", 0, 0, 0.222]], "relaxed_in": "r²SCAN+rVV10", "starting_structure": "a calculated one from the Alexandria database"}, "values": {"mean_charges_e": {"Ti": 1.59, "As": -1.46, "Se": -0.86}, "mean_basin_volumes_Å3": {"Ti": 9.9, "As": 23.6, "Se": 28.5}}, "ground_state": {"method": "r²SCAN+rVV10", "program": "our DFT code", "energy_above_hull_meV_per_atom": 29, "magnetic_order": "none"}, "run_times": {"this_property": ["Our DFT code, r²SCAN+rVV10 single point with Bader charges (5 atoms, 1,024 k-points): 18 s on 4 vCPUs (AMD EPYC)."]}}